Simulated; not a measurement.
{"formula": "Cs2RuTe3O12", "space_group": "R-3m", "property": "band gap", "method": {"name": "HSE06, without phonons or spin–orbit coupling", "program": "dft", "known_error": "In our one test on a magnet of a 4d or 5d metal HSE06's gap was about 2 eV wider than the measured one, and in 44 magnetic insulators of 3d metals it missed by 0.7 eV on average."}, "notes": ["Whether the gap is direct is judged in the zone of the magnetic cell, which is twice as large as the crystal's primitive cell and folds its bands.", "Spin–orbit coupling, which is left out, may change this gap.", "The remaining notes are on the crystal's structure and ground state.", "The magnetic orders were compared without spin–orbit coupling, which is strong on Ru, and can change which is lowest.", "r²SCAN can choose the wrong magnetic order, or give one to a crystal that really has none."], "structure": {"cell": {"a": 7.27, "c": 17.356}, "sites": [["Cs", "6c", 0, 0, 0.3743], ["Ru", "3a", 0, 0, 0], ["Te", "9d", 0.5, 0, 0.5], ["O", "18h", 0.1296, 0.8704, 0.1897], ["O", "18h", 0.1333, 0.8667, 0.9399]], "relaxed_in": "r²SCAN", "starting_structure": "a guess, made by putting other elements into another crystal's structure, and relaxing or resizing it with learned potentials"}, "values": {"band_gap_eV": 2.13, "gap_type": "indirect, but nearly direct", "least_direct_gap_eV": 2.15, "band_gap_with_spin_orbit_eV": null}, "ground_state": {"method": "r²SCAN", "program": "dft", "energy_above_hull_meV_per_atom": 0, "band_gap_eV": 0.8, "band_gap_with_spin_orbit_eV": 0.78, "magnetic_order": "antiferromagnetic"}, "notes_on_the_results": {"notes": ["HSE06 with spin–orbit coupling isn't set up here for magnets. The change that the coupling makes in r²SCAN would leave a gap of 2.10 eV, but what it does to this partly filled shell there needn't hold in HSE06."]}, "run_times": {"this_property": ["HSE06 single point with band energies (36 atoms, 16 k-points, bands at 3 k-points, spin-polarised): 70 s on 32 vCPUs (Intel Xeon)."]}}